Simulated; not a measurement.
{"formula": "Rb2HgBr3Cl", "space_group": "Immm", "property": "refractive index and optical absorption", "method": {"name": "r²SCAN+rVV10 by independent particles, moved to HSE06's gap, without excitons, local fields, phonons or spin–orbit coupling", "program": "dft", "known_error": "In our tests on 54 crystals with direct gaps over 1.2 eV, it missed the refractive index measured below the gap by 3% on average, while Abbe numbers were about a quarter too high, and absorption near the edge was often only half the measured."}, "notes": ["If p, d or f levels of Hg form a band edge, spin–orbit coupling mixes them, which can brighten a weak or forbidden transition, though not one that parity forbids, and can shrink the spread between polarisations.", "The onsets share the error of HSE06's gap. In our tests on 150 semiconductors to which it gave 1 to 4 eV, HSE06 missed the measured gap by 0.3 eV on average, and was up to about 1 eV too narrow in ionic ones.", "The remaining notes are on the crystal's structure and ground state.", "The gap of a halide in r²SCAN+rVV10 is typically 25 to 35% too narrow, by our tests."], "caution": "Some of these results are doubtful; see the notes after them.", "values": {"refractive_index_at_long_wavelengths": 1.86, "electronic_permittivity": 3.46, "refractive_index_at_589_nm": 1.95, "refractive_index_at_589_nm_by_polarisation": {"along a": 1.91, "along b": 1.99, "along c": 1.94}, "birefringence_at_long_wavelengths": 0.064, "birefringence_at_589_nm": 0.087, "abbe_number": null, "onset_of_direct_absorption_at_1_per_μm_eV": 3.09, "onset_above_band_gap_eV": 1.05, "onset_of_direct_absorption_at_10_per_μm_eV": 3.46, "direct_absorption_at_589_nm_per_μm": 0, "efficiency_of_an_ideal_solar_cell_0.5_μm_thick_by_direct_absorption_percent": 2.2}, "structure": {"cell": {"a": 5.349, "b": 5.484, "c": 16.771}, "sites": [["Rb", "4i", 0, 0, 0.3655], ["Hg", "2a", 0, 0, 0], ["Br", "2d", 0.5, 0, 0.5], ["Br", "4i", 0, 0, 0.1642], ["Cl", "2b", 0, 0.5, 0.5]], "relaxed_in": "r²SCAN+rVV10", "starting_structure": "a calculated one from the Alexandria database"}, "ground_state": {"method": "r²SCAN+rVV10", "program": "dft", "energy_above_hull_meV_per_atom": 30, "magnetic_order": "none"}, "notes_on_the_results": {"notes": ["Every transition is moved up by 0.65 eV, which makes the least direct gap 3.03 eV, as in HSE06. The band gap in HSE06 is 2.03 eV, and without phonons nothing is absorbed between the two.", "The transition across r²SCAN+rVV10's least direct gap, at Γ, is weak: its Kane energy 2|p|²/m is 0.79 eV, as a mean over polarisations (0.96 along a, 1.4 along b and 0.00 along c). That is summed over the 2 transitions within about 0.03 eV of the lowest. The first transition at that point whose mean Kane energy is 1 eV or more lies 0.21 eV higher.", "Some polarisation reaches 1 per μm at 3.05 eV, and at 3.20 eV all of them do, a spread of 0.15 eV. By axis, it is first reached at 3.08 eV along a, 3.05 eV along b and 3.20 eV along c.", "Up to 10 eV, the mean ε₂, smoothed by 0.1 eV, has peaks of 2.7 at 3.8 eV, 2.1 at 5.2 eV and 2.6 at 6.9 eV.", "The mean index rises by 0.0851 from 656 to 486 nm, for an Abbe number of 11.2, which doesn't count, since with phonons the crystal would absorb some of that light across its indirect gap.", "Sunlight (AM1.5G) offers 13.9 mA/cm² above the band gap of 2.03 eV, of which a film 500 nm thick on a mirror, with no reflection at its front, absorbs 1.5 by direct transitions. With only the radiative loss of a perfect absorber with that gap, a film's efficiency would be 2.2%. With so indirect a gap a real film also absorbs with a phonon's help, as silicon does, and could be far more efficient.", "Spin–orbit coupling, which is left out, narrows the least direct gap by 0.14 eV, and may move the onsets by as much."]}, "run_times": {"this_property": ["HSE06 single point with band energies (7 atoms, 64 k-points, bands at 3 k-points): 30 s on 16 vCPUs (Intel Xeon).", "r²SCAN+rVV10 single point with independent-particle optics (7 atoms, 64 k-points, 76 bands, k·p interpolation between the k-points): 30 s on 4 vCPUs (Intel Xeon).", "r²SCAN+rVV10 single point with independent-particle optics (7 atoms, 64 k-points, 1 k-point for the optics, 15 empty bands): 17 s on 4 vCPUs (Intel Xeon).", "Together these used 11 vCPU-minutes."]}}